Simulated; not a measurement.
{"material": "amorphous SiO₂/largely crystalline HfO₂ with an oxide layer of Yb", "family": "dipole layers between amorphous silica and largely crystalline hafnia", "design": {"dopant": "Yb", "codopant": null, "share": 50}, "added_cations_1e14_per_cm2": {"Yb": 7.26}, "method": "Learned potentials made this structure. NEP89 quenched the two films, and PET-MAD relaxed them, and then, with every mass set to 25 u, melted the middle of the stack at 5000 K, held it at 3200 K for 4.5 ps, cooled it to 1400 K in 9 ps and then to 100 K, and relaxed it. r²SCAN in VASP at 420 eV (PAW, Γ point, dipole correction) then relaxed it for up to 12 steps, towards 0.12 eV/Å. Atoms tagged 0 stayed where the potentials put them, and those tagged 2 moved as one body. A threshold shift is the vacuum step of a blank, which is the same stack with a layer of HfO₂, less this stack's. The learned potential is poor for open 4f shells, so it melted Lu in place of Yb, and only the DFT relaxation tells the two apart. There Yb is trivalent, with its 4f electrons held in the core, so their levels are left out of the gap. Our DFT code has no PAW file of Eu, Gd or Yb with 4f in the core, so VASP calculated these cells. The undoped ones are our DFT code's.", "check_against_measurements": "This method missed its check: for six elements, differences between mean shifts were 0.32 V off, where 0.25 was allowed and predicting no change gives 0.44. That supports a large change's direction, and not its size. The other quantities are unchecked. No measured shift was compared for Yb.", "limits": "There is no silicon channel, gate metal or fixed charge, and the layer was put at the interface by hand. The potentials have no explicit long-range electrostatics. PET-MAD's energies favour large dipoles more than r²SCAN's do, so it probably exaggerates differences between layers. The slab's free faces can set its gap. The melt's height is fixed by an assumed volume for each oxide, which the added thickness mostly repeats.", "note": "This is one small glass. Its step scatters from glass to glass by 0.6 to 1.2 V, depending on the layer, so only the mean of many is a prediction. A state's shares are of its weight inside VASP's PAW spheres, and another division would give other shares.", "zero_of_the_shifts": "The blank only adds HfO₂ to HfO₂, which should shift nothing, yet its vacuum step lies 0.26 ± 0.05 V from that of the stack with no layer, for an unknown cause. So the zero of these shifts is unsure by about that much, and those from the blank were mostly more negative than the measured ones.", "threshold_shift_of_all_cells_V": {"mean": -0.272, "standard_error": 0.088, "cells": 127, "mean_from_the_stack_with_no_layer": -0.004}, "r2SCAN": {"vacuum_step_hafnia_less_silica_eV": -0.597, "slab_gap_eV": 3.678, "highest_filled_state_shares": {"Si": 0.0, "O": 0.86, "Hf": 0.01, "Yb": 0.12}, "lowest_empty_state_shares": {"Si": 0.41, "O": 0.57, "Hf": 0.0, "Yb": 0.01}, "threshold_shift_V": -1.008, "largest_force_left_eV_per_angstrom": 0.088, "dopants": {"Yb": {"effective_coordination_number": 5.83, "oxygen_bond_angstrom": 2.232, "share_of_its_oxygens_on_Si": 0.43, "share_of_its_oxygens_on_Hf": 0.6}}, "Si_O_Si_bridges": 42, "oxygens_on_one_Si": 12, "O_O_bonds": 0}, "structure_from_the_learned_potentials": {"cell_angstrom": [10.5, 10.5, 29.0], "elements": "Si Si O O Si O O Si O Si Si Si O O O O Si Si O O O O Si O O O O O Si O Si O O O O O Si O Si O Si O O O O O O O O O Si O Si Si Si Si O Si O O O O O Si Si O O O O O O Si O Hf O Hf O O O O O O O O O Hf O Hf Hf O O O O O O Hf Hf O Hf Hf O O O O O O Hf Hf O Hf Hf Hf O O Hf O Hf O O Hf O Hf O O Hf Hf O Hf O O O O O O Hf O O O O Hf O Hf O O O Yb O O Yb O O O Yb Yb Yb O O O Yb Yb O Yb O O", "tags": "01100001000110100010110101011010010101101011100000010111000111101101010122212111112121121221121211112112222111212221222222221211222111221122111111111111111111111111", "positions_angstrom": [[4.136, 7.156, 6.246], [7.095, 7.474, 12.674], [7.155, 1.808, 18.64], [8.192, 3.64, 8.564], [0.783, 10.255, 5.898], [3.46, 0.611, 8.93], [5.888, 6.121, 8.464], [4.329, 6.607, 11.558], [10.328, 5.417, 7.843], [1.398, 2.364, 6.391], [1.23, 7.497, 5.817], [6.21, 10.188, 13.528], [7.321, 10.332, 14.726], [1.045, 3.868, 5.967], [2.6, 2.903, 9.952], [9.166, 0.664, 8.763], [3.33, 0.616, 7.322], [4.938, 7.411, 8.861], [5.82, 6.559, 12.23], [4.761, 0.127, 6.783], [3.526, 2.399, 13.591], [7.375, 7.082, 14.276], [5.347, 4.935, 7.442], [3.334, 0.856, 11.531], [4.253, 4.158, 8.352], [6.828, 9.058, 12.488], [7.31, 9.97, 6.999], [0.911, 6.209, 9.964], [9.942, 6.7, 10.907], [4.71, 5.647, 6.127], [9.338, 4.099, 9.563], [0.608, 2.029, 7.772], [0.932, 1.259, 5.262], [1.095, 0.725, 10.048], [3.703, 7.352, 7.805], [3.923, 5.241, 10.778], [5.804, 9.42, 7.067], [4.86, 2.901, 11.077], [8.721, 3.25, 13.851], [8.168, 1.87, 6.617], [10.497, 1.482, 9.166], [9.794, 10.191, 6.494], [7.391, 4.16, 14.004], [5.74, 1.043, 12.761], [1.282, 6.873, 14.581], [0.265, 6.257, 5.374], [1.03, 7.616, 7.446], [5.348, 8.243, 5.999], [2.071, 10.156, 6.916], [5.714, 8.797, 8.571], [7.937, 3.423, 6.991], [10.183, 2.854, 10.015], [8.584, 0.428, 7.241], [2.643, 1.26, 10.157], [3.967, 3.821, 10.02], [1.86, 6.475, 13.1], [6.418, 3.913, 6.814], [10.377, 4.962, 6.28], [2.784, 7.264, 5.389], [4.443, 7.656, 10.346], [0.443, 6.941, 12.236], [9.144, 5.224, 10.606], [4.493, 0.462, 16.251], [0.256, 6.779, 8.611], [4.39, 1.86, 12.338], [8.569, 7.126, 11.998], [2.973, 2.084, 6.693], [9.571, 7.558, 9.474], [0.846, 8.879, 5.047], [3.214, 7.206, 12.568], [8.918, 4.305, 6.036], [4.376, 9.436, 15.641], [3.538, 0.33, 23.889], [10.158, 7.328, 22.426], [6.024, 2.078, 22.126], [8.75, 8.858, 19.468], [6.022, 5.577, 22.133], [7.344, 7.497, 19.893], [10.044, 4.033, 20.346], [4.664, 7.436, 20.297], [5.433, 8.438, 16.362], [9.104, 5.403, 15.827], [0.773, 9.076, 22.133], [4.474, 2.509, 18.177], [0.771, 5.578, 22.139], [0.808, 5.526, 19.625], [9.113, 2.616, 15.397], [2.245, 2.079, 23.518], [5.8, 7.632, 18.387], [8.787, 3.827, 23.894], [8.748, 2.083, 21.93], [7.053, 9.382, 18.314], [10.052, 2.232, 18.168], [3.5, 2.085, 21.934], [4.69, 0.586, 20.203], [10.158, 3.828, 22.423], [3.297, 2.023, 19.833], [0.797, 5.147, 17.695], [9.961, 3.799, 16.808], [0.715, 0.472, 18.456], [6.023, 9.077, 22.13], [1.448, 9.041, 18.419], [4.717, 3.715, 20.328], [3.499, 9.076, 21.937], [3.536, 3.827, 23.892], [8.745, 5.577, 21.937], [2.244, 5.576, 23.522], [2.907, 8.906, 19.834], [9.601, 0.297, 19.962], [7.12, 5.351, 15.622], [2.244, 9.076, 23.521], [6.138, 3.592, 18.574], [8.787, 0.33, 23.884], [8.785, 7.328, 23.896], [7.493, 9.076, 23.518], [9.852, 6.999, 20.107], [10.161, 0.328, 22.417], [6.346, 3.826, 23.943], [3.495, 5.577, 21.936], [7.495, 2.079, 23.514], [3.535, 7.327, 23.891], [4.911, 0.328, 22.419], [6.348, 0.33, 23.944], [1.095, 3.826, 23.95], [8.035, 5.565, 19.936], [7.493, 5.576, 23.521], [7.346, 3.742, 20.411], [8.744, 2.398, 19.724], [1.098, 0.329, 23.944], [1.095, 7.33, 23.953], [6.345, 7.328, 23.946], [2.034, 0.363, 20.113], [0.499, 0.148, 16.433], [3.82, 5.718, 17.871], [4.907, 3.827, 22.418], [8.747, 9.074, 21.935], [4.283, 9.09, 18.476], [2.202, 6.908, 19.955], [0.773, 2.08, 22.13], [4.908, 7.326, 22.42], [2.331, 4.087, 19.59], [3.95, 5.577, 19.823], [8.483, 4.336, 18.28], [1.01, 1.086, 13.953], [4.843, 9.502, 14.084], [7.781, 8.642, 16.117], [2.128, 4.94, 12.897], [9.458, 8.65, 17.676], [0.853, 8.464, 16.315], [6.074, 4.108, 16.663], [2.2, 1.745, 17.947], [6.051, 5.591, 19.162], [2.726, 3.963, 17.356], [9.573, 0.534, 14.525], [1.376, 3.178, 13.599], [2.758, 9.25, 15.656], [9.642, 8.63, 14.933], [7.139, 6.81, 17.071], [5.494, 0.417, 18.162], [2.342, 1.0, 15.596], [9.954, 4.282, 13.48], [9.659, 6.573, 14.024], [8.806, 1.886, 13.024], [1.418, 3.296, 15.779]]}, "structure_after_r2SCAN": {"cell_angstrom": [10.5, 10.5, 29.0], "elements": "Si Si O O Si O O Si O Si Si Si O O O O Si Si O O O O Si O O O O O Si O Si O O O O O Si O Si O Si O O O O O O O O O Si O Si Si Si Si O Si O O O O O Si Si O O O O O O Si O Hf O Hf O O O O O O O O O Hf O Hf Hf O O O O O O Hf Hf O Hf Hf O O O O O O Hf Hf O Hf Hf Hf O O Hf O Hf O O Hf O Hf O O Hf Hf O Hf O O O O O O Hf O O O O Hf O Hf O O O Yb O O Yb O O O Yb Yb Yb O O O Yb Yb O Yb O O", "tags": "01100001000110100010110101011010010101101011100000010111000111101101010122212111112121121221121211112112222111212221222222221211222111221122111111111111111111111111", "positions_angstrom": [[4.136, 7.156, 6.246], [7.104, 7.485, 12.521], [7.017, 1.784, 18.342], [8.192, 3.64, 8.564], [0.783, 10.255, 5.898], [3.46, 0.611, 8.93], [5.888, 6.121, 8.464], [4.31, 6.608, 11.521], [10.328, 5.417, 7.843], [1.398, 2.364, 6.391], [1.23, 7.497, 5.817], [6.217, 10.164, 13.325], [7.31, 10.297, 14.528], [1.045, 3.868, 5.967], [2.572, 2.895, 9.948], [9.166, 0.664, 8.763], [3.33, 0.616, 7.322], [4.938, 7.411, 8.861], [5.845, 6.552, 12.08], [4.761, 0.127, 6.783], [3.49, 2.365, 13.541], [7.345, 7.083, 14.113], [5.347, 4.935, 7.442], [3.342, 0.83, 11.506], [4.253, 4.158, 8.352], [6.862, 9.064, 12.266], [7.31, 9.97, 6.999], [0.929, 6.201, 9.945], [9.958, 6.705, 10.876], [4.71, 5.647, 6.127], [9.317, 4.068, 9.591], [0.608, 2.029, 7.772], [0.932, 1.259, 5.262], [1.093, 0.694, 10.032], [3.703, 7.352, 7.805], [3.895, 5.251, 10.735], [5.804, 9.42, 7.067], [4.836, 2.907, 11.042], [8.65, 3.226, 13.599], [8.168, 1.87, 6.617], [10.498, 1.472, 9.167], [9.794, 10.191, 6.494], [7.322, 4.138, 13.769], [5.76, 1.06, 12.642], [1.244, 6.802, 14.529], [0.265, 6.257, 5.374], [1.03, 7.616, 7.446], [5.348, 8.243, 5.999], [2.071, 10.156, 6.916], [5.714, 8.797, 8.571], [7.937, 3.423, 6.991], [10.186, 2.837, 10.024], [8.584, 0.428, 7.241], [2.632, 1.246, 10.152], [3.941, 3.823, 10.004], [1.86, 6.447, 13.058], [6.418, 3.913, 6.814], [10.377, 4.962, 6.28], [2.784, 7.264, 5.389], [4.378, 7.672, 10.319], [0.467, 6.945, 12.189], [9.151, 5.231, 10.583], [4.444, 0.393, 15.93], [0.256, 6.779, 8.611], [4.386, 1.858, 12.296], [8.598, 7.144, 11.905], [2.973, 2.084, 6.693], [9.583, 7.572, 9.451], [0.846, 8.879, 5.047], [3.233, 7.188, 12.58], [8.918, 4.305, 6.036], [4.317, 9.363, 15.336], [3.368, 0.321, 23.53], [9.988, 7.318, 22.067], [5.854, 2.069, 21.766], [8.607, 8.849, 19.2], [5.852, 5.568, 21.774], [7.216, 7.471, 19.589], [9.882, 4.038, 19.999], [4.529, 7.421, 19.964], [5.352, 8.348, 16.068], [9.003, 5.326, 15.589], [0.603, 9.067, 21.774], [4.353, 2.47, 17.846], [0.6, 5.57, 21.78], [0.693, 5.513, 19.337], [9.033, 2.556, 15.126], [2.075, 2.07, 23.158], [5.696, 7.601, 18.092], [8.617, 3.818, 23.535], [8.577, 2.074, 21.571], [6.95, 9.364, 18.016], [9.928, 2.185, 17.884], [3.33, 2.076, 21.574], [4.542, 0.567, 19.876], [9.988, 3.819, 22.064], [3.158, 2.013, 19.49], [0.667, 5.098, 17.422], [9.864, 3.742, 16.539], [0.592, 0.459, 18.158], [5.853, 9.068, 21.771], [1.39, 9.055, 18.091], [4.58, 3.7, 19.982], [3.329, 9.067, 21.578], [3.366, 3.818, 23.533], [8.575, 5.568, 21.578], [2.074, 5.568, 23.163], [2.807, 8.901, 19.494], [9.485, 0.278, 19.676], [7.017, 5.332, 15.389], [2.074, 9.067, 23.162], [5.996, 3.571, 18.26], [8.617, 0.321, 23.525], [8.615, 7.319, 23.537], [7.323, 9.067, 23.159], [9.727, 6.988, 19.786], [9.991, 0.319, 22.058], [6.175, 3.817, 23.584], [3.325, 5.568, 21.577], [7.325, 2.07, 23.155], [3.365, 7.318, 23.532], [4.741, 0.319, 22.06], [6.178, 0.321, 23.584], [0.925, 3.817, 23.59], [7.898, 5.539, 19.579], [7.323, 5.567, 23.162], [7.206, 3.738, 20.08], [8.592, 2.38, 19.402], [0.928, 0.32, 23.585], [0.925, 7.321, 23.594], [6.175, 7.319, 23.587], [1.9, 0.362, 19.785], [0.434, 0.144, 16.128], [3.681, 5.716, 17.55], [4.737, 3.818, 22.059], [8.577, 9.065, 21.576], [4.194, 9.07, 18.152], [2.08, 6.905, 19.6], [0.603, 2.07, 21.771], [4.738, 7.316, 22.061], [2.215, 4.086, 19.279], [3.818, 5.567, 19.489], [8.309, 4.25, 17.941], [0.982, 1.05, 13.682], [4.849, 9.421, 13.796], [7.742, 8.629, 15.919], [2.145, 4.92, 12.823], [9.391, 8.681, 17.438], [0.812, 8.47, 16.062], [5.889, 4.127, 16.365], [2.071, 1.748, 17.641], [5.914, 5.57, 18.838], [2.606, 3.971, 17.024], [9.563, 0.492, 14.261], [1.261, 3.149, 13.339], [2.697, 9.217, 15.324], [9.594, 8.602, 14.715], [7.099, 6.778, 16.837], [5.386, 0.393, 17.86], [2.315, 0.989, 15.325], [9.886, 4.274, 13.246], [9.62, 6.536, 13.904], [8.792, 1.872, 12.75], [1.272, 3.261, 15.502]]}, "run_times": ["melt and quench of 2 cells with the learned potential PET-MAD, 64 runs (164 atoms): 2,050 to 5,884 s each on 4 vCPUs (AMD EPYC, Intel Xeon).", "r²SCAN relaxation in VASP, 128 runs (164 atoms): 921 to 14,231 s each on 16 vCPUs (AMD EPYC, Intel Xeon).", "HSE06 single point in VASP, 4 runs (164 atoms): 1,206 to 1,840 s each on 16 vCPUs (AMD EPYC)."]}